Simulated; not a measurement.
{"formula": "AgGa3Al2", "space_group": "C2/m", "property": "optical response and colour of a metal", "method": {"name": "r²SCAN", "program": "dft", "known_error": "In our tests on 21 metals, its reflectance near 633 nm missed the measured one by 4 percentage points in the median, but by 19 to 28 in copper, TiN and AuAl₂, and in an earlier test by 38 in VN."}, "notes": ["The spectrum is that of independent particles, without local fields or spin–orbit coupling. The free electrons' damping isn't calculated, but taken as 0.1 eV. The transitions between bands are smeared by 0.1 eV, and their lifetimes, which would smooth peaks and dips, are left out.", "A reflectance is a flat surface's at normal incidence, and the colour is that of its mirror reflection in daylight. They and ε are means over polarisations. The film is free-standing and has that mean ε, and the sunlight is AM1.5G. The sphere is far smaller than the wavelength, and a value for a range is a mean over photon energy.", "The lowest plasmon is taken as the first energy at which ε₁ rises through zero with an ε₂ under 2, or under 5 if that zero is sharp. The strongest peak of energy loss can lie far higher. Over 8 eV ε₁ often grazes zero, so the plasmon can be many eV wide, and another zero could have counted. Its energy hasn't been tested against measurement."], "structure": {"cell": {"a": 17.564, "b": 2.892, "c": 8.767, "beta": 110}, "sites": [["Ag", "4i", 0.1978, 0, 0.0746], ["Ga", "4i", 0.0414, 0, 0.3998], ["Ga", "4i", 0.1788, 0, 0.6887], ["Ga", "4i", 0.4182, 0, 0.1715], ["Al", "4i", 0.1921, 0, 0.3831], ["Al", "4i", 0.429, 0, 0.8606]], "relaxed_in": "r²SCAN", "starting_structure": "a calculated one from the Alexandria database"}, "values": {"unscreened_plasma_energy_of_free_electrons_eV": 7.26, "least_unscreened_plasma_energy_over_polarisations_eV": 6.52, "polarisation_of_plasmon_and_onset": "in the direction in which the crystal conducts best", "lowest_plasmon_eV": 13.78, "interband_onset_eV": null, "reflectance_percent": {"450 nm": 87, "550 nm": 86, "633 nm": 87, "650 nm": 87}, "permittivity_at_633_nm": {"ε1": -44, "ε2": 25}, "interband_ε2": {"0.5 eV": 253, "0.75 eV": 156, "1 eV": 99, "1.25 eV": 71, "1.5 eV": 48, "2 eV": 23, "3 eV": 8.1, "5 eV": 1.9}, "plasmonic_quality_−ε1/ε2_at_633_nm": 1.8, "colour_CIELAB": {"L*": 94, "a*": 0, "b*": 0, "C*": 0}, "sunlight_absorbed_by_an_opaque_piece_percent": 13, "daylight_through_a_10_nm_film_percent": 10, "width_of_hyperbolic_range_eV": 0.0, "absorption_of_a_small_sphere_in_water_um2_per_um3": {"400 to 700 nm": 4.1, "700 to 1350 nm": 1.0}, "mean_interband_ε2_from_800_to_2500_nm": 115}, "ground_state": {"method": "r²SCAN", "program": "dft", "energy_above_hull_meV_per_atom": 108, "magnetic_order": "none"}, "notes_on_the_results": {"notes": ["The free electrons' plasma energy is 7.26 eV (8.1 at 29° from a, 7.1 along b and 6.5 at 49° from c). The plasmon is given for light polarised in the direction in which the crystal conducts best. With the transitions between bands, the lowest plasmon lies at 13.78 eV, where that polarisation's ε₁ rises through zero and ε₂, with the free electrons' part, is 0.36.", "For light polarised in the direction in which the crystal conducts best, the ε₂ of the transitions between bands is already over 1 at 0.3 eV, the lowest energy that is looked at, so no onset is given. A clear window, in which it stays under 1 just above the plasmon, is looked for only where the plasmon lies under 5 eV.", "At 633 nm, depending on the polarisation, the reflectance runs from 84 to 91%, a contrast of 7 points.", "The absorption of a small sphere of it in water has no strong, clear peak between 0.5 and 5 eV, but rises to 65 μm² per μm³ by 5 eV. The sphere's plasmon needs ε₁ near −3.5 and a small ε₂."]}, "run_times": {"this_property": ["r²SCAN single point with independent-particle optics (12 atoms, 320 k-points, 160-point k-mesh for the optics, 129 bands, k·p interpolation between the k-points): 54 s on 16 vCPUs (Intel Xeon)."]}}